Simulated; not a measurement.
{"formula": "Cu3Sb", "space_group": "Pmmn", "property": "Seebeck coefficient against doping and temperature", "of": {"carriers": "holes"}, "method": {"name": "Boltzmann equation at a constant relaxation time, on r²SCAN's bands with spin–orbit coupling", "program": "The DFT code and BoltzTraP2 26.3.1", "known_error": "In our tests on six undoped semimetals at 300 K, it had the wrong sign in four, and missed the measured coefficients by 9 to 177 μV/K. In later tests with the DFT code on ScAs and WSi₂, whose bands overlap by over 1 eV, it had the right signs, and missed their small coefficients by up to 7 μV/K. Our only test on a doped crystal whose bands overlap by over 0.1 eV in r²SCAN was Cu₃SbSe₄, which is really a semiconductor, and there it missed measured coefficients by up to 340 μV/K."}, "notes": ["Each mass is that of one parabolic band with as many holes and the same conductivity or Seebeck coefficient. Those are of the holes alone, and count the undoped crystal's own among them.", "The values without an axis are for grains of all orientations side by side.", "While one sign of carrier conducts, the coefficient depends on how the relaxation time changes with energy, and not on its length. The second set of values has scattering in proportion to the density of states, which in doped crystals missed measurements by more, nearly always falling short, and sometimes had the wrong sign. Among undoped semimetals it had the measured sign in CoSi, NbP, NbAs, TaAs and ScAs, but on r²SCAN's bands not in Fe₂VAl.", "Doping only moves the Fermi level in the static crystal's bands, which is crude at 10²¹ per cm³. Phonon drag and polarons are left out, and whether the crystal can be so doped or so heated isn't calculated.", "The remaining notes are on the crystal's structure and ground state.", "A real form can lie above another if it is made at high pressure or temperature. DFT can also misrank two forms, as r²SCAN puts rutile above anatase, and hcp Co above bcc."], "caution": "Some of these results are doubtful; see the notes after them.", "values": {"seebeck_coefficient_microvolt_per_K": null}, "structure": {"origin_choice": 2, "cell": {"a": 4.243, "b": 5.447, "c": 5.054}, "sites": [["Cu", "2a", 0.25, 0.25, 0.2171], ["Cu", "4e", 0.25, 0.504, 0.6452], ["Sb", "2b", 0.25, 0.75, 0.1594]], "relaxed_in": "r²SCAN", "starting_structure": "a calculated one from the Materials Project"}, "ground_state": {"method": "r²SCAN", "program": "dft", "energy_above_hull_meV_per_atom": 101, "magnetic_order": "none"}, "notes_on_the_results": {"notes": ["The interpolation misses further points by about 26 meV and puts a band edge 50 meV beyond every calculated level, which is more than our check allows. So the figures are only a guide, and aren't counted as this crystal's values.", "The undoped crystal's own electrons and holes change the coefficient by 10 μV/K or more up to 10²¹ per cm³ at 300 K, up to 10²¹ at 600 K and up to 10²¹ at 900 K, and the second set's often at heavier doping and lower temperature too. Those values, of which some even have their sign reversed, hang on the overlap, and on giving electrons and holes the same relaxation time. r²SCAN can close a real gap.", "The bands have an overlap of 1.10 eV, against an overlap of 1.16 eV without spin–orbit coupling. A narrow gap or an overlap can change much with the method, and these results with it.", "Within 0.3 eV of their top, the valence bands have maxima at a point near k = (0, 0.28, 0.32) (4 valleys), at a point near k = (0.05, 0.4, 0.38) (8 valleys, 0.01 eV lower), at a point near k = (0.05, 0.5, 0.5) (2 valleys, 0.17 eV lower) and at a point near k = (0, 0.33, 0.38) (4 valleys, 0.27 eV lower). Here k is in the reciprocal axes of the conventional cell. Valleys with a barrier of under 15 meV between them count as one.", "BoltzTraP2 interpolated the bands from 836 k-points that symmetry leaves distinct, and misses further points in and around the overlap by about 26 meV.", "If the real crystal has a gap, even HSE06 may leave it too narrow or closed, since the structure was relaxed without one, which can move the bonds that set it.", "The undoped values hang on the overlap, and the coefficient above all on the assumption that electrons and holes have the same relaxation time.", "No doping that was calculated gives the coefficient the carriers' own sign, so they have no power factor.", "The remaining notes are on the crystal's structure and ground state.", "Another structure of this formula, one built by analogy with a form of Cu₃As, in space group I-43d, lies 11 meV per atom below the crystal."]}, "run_times": {"this_property": ["r²SCAN+SOC single point with band energies, 5 runs (8 atoms, 420 k-points): from 21 s (bands at 72 k-points) to 43 s (bands at 258 k-points) on 16 vCPUs (AMD EPYC), summing to 2.7 min.", "BoltzTraP2, band interpolation and Boltzmann transport (8 atoms, 8 bands, 836 irreducible k-points): 47 s on 4 vCPUs (AMD EPYC).", "BoltzTraP2, band interpolation and search for valleys (8 atoms, 8 bands, 836 irreducible k-points): 42 s on 4 vCPUs (AMD EPYC).", "Together these used 50 vCPU-minutes."]}}